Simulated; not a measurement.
{"formula": "Cu2NiSi", "space_group": "I-4m2", "property": "Bader charges", "method": {"name": "r²SCAN, with Bader's analysis of the density", "program": "our DFT code", "known_error": "In our tests on over 100 crystals, our DFT code's and VASP's mean charges of an element differed by 0.01 e in the median, and by about 0.3 e at most, in perchlorates, where our DFT code's match a calculation with all the electrons."}, "notes": ["A Bader charge is not an oxidation state: in a salt it's usually smaller, and in an alloy it also counts how the atoms share the space.", "Our own script averages the atoms' charges, and gives any maximum of the density on a bond between two like atoms of a non-metal or metalloid to those atoms.", "Electrons between the atoms, as in an electride, count as an atom's unless the density has a maximum there."], "values": {"mean_charges_e": {"Cu": 0.0, "Ni": -0.18, "Si": 0.17}, "mean_basin_volumes_Å3": {"Cu": 10.6, "Ni": 11.1, "Si": 12.3}}, "structure": {"cell": {"a": 3.605, "c": 6.852}, "sites": [["Cu", "2a", 0, 0, 0], ["Cu", "2c", 0, 0.5, 0.25], ["Ni", "2b", 0, 0, 0.5], ["Si", "2d", 0, 0.5, 0.75]], "relaxed_in": "r²SCAN", "starting_structure": "a calculated one from the Alexandria database"}, "ground_state": {"method": "r²SCAN", "program": "our DFT code", "energy_above_hull_meV_per_atom": 70, "magnetic_order": "none"}, "run_times": {"this_property": ["Our DFT code, r²SCAN single point with Bader charges (4 atoms, 4,800 k-points): 28 s on 4 vCPUs (AMD EPYC)."]}}